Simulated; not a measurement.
{"formula": "Sr3SiO5", "space_group": "I4/mcm", "property": "quasiparticle band gap", "method": {"name": "G₀W₀ from r²SCAN, without phonons or spin–orbit coupling, but for the values that name the coupling", "program": "dft", "known_error": "In our tests on 25 oxides such as SnO₂, CaO and LaAlO₃, G₀W₀ from r²SCAN missed 12 measured band gaps by 0.4 eV on average, either way, and lay 0.3 above 13 edges of absorption."}, "notes": ["For the gap with spin–orbit coupling, each band edge is moved as the coupling moves it in r²SCAN.", "Excitons absorb light below this gap: by some tens of meV in a covalent semiconductor, by up to several tenths of an eV in an oxide, and by 1 to 4 eV where molecular ions or separate groups, such as NO₂⁻ or VO₄³⁻, hold them.", "The DFT code gives the quasiparticle levels, and our own scripts extrapolate them in plane waves and k-points and interpolate them onto a denser mesh of k-points.", "Coordinates of k are in the reciprocal axes of the conventional cell."], "caution": "Some of these results are doubtful; see the notes after them.", "structure": {"cell": {"a": 6.868, "c": 10.816}, "sites": [["Sr", "4a", 0, 0, 0.25], ["Sr", "8h", 0.1817, 0.6817, 0], ["Si", "4b", 0, 0.5, 0.25], ["O", "4c", 0, 0, 0], ["O", "16l", 0.1331, 0.6331, 0.3421]], "relaxed_in": "r²SCAN", "starting_structure": "a calculated one from the Materials Project"}, "values": {"band_gap_eV": 6.5, "gap_type": "indirect, but nearly direct", "valence_top_at": "zone-boundary point k = (0.5, 0.5, 0)", "conduction_bottom_at": "Γ", "least_direct_gap_eV": 6.52, "least_direct_gap_at": "Γ", "numerical_error_eV": 0.08, "quasiparticle_weight_at_valence_top": 0.78, "quasiparticle_weight_at_conduction_bottom": 0.86, "gap_between_the_same_states_in_r²SCAN_eV": 4.65, "gap_between_the_same_states_with_bare_exchange_eV": 14.0, "band_gap_with_spin_orbit_eV": 6.5, "least_direct_gap_with_spin_orbit_eV": 6.52}, "ground_state": {"method": "r²SCAN", "program": "dft", "energy_above_hull_meV_per_atom": 11, "band_gap_eV": 4.65, "magnetic_order": "none"}, "notes_on_the_results": {"notes": ["Those differ slightly, which adds to the error of any difference between the runs, and can by itself fail a check.", "Other k-points, in another valley or along a flat band, lie so near an edge in energy that whether the gap is direct is too close to tell. Taken at face value, the valence band is 0.02 eV lower at Γ than at the zone-boundary point k = (0.5, 0.5, 0).", "On 32 k-points, with the screening and the empty bands cut off at 100 eV, G₀W₀'s gap is an unconverged 5.99 eV. Extrapolating the mesh, from 8 and 32 points, changes that by −0.01 eV. Extrapolating the basis, by runs with harder PAW files and cutoffs of up to 260 eV on a coarser mesh, and by a remainder that is fitted to higher cutoffs in small cells, changes it by +0.51 eV. The numerical error is about ±0.08 eV, mostly from the basis.", "Spin–orbit coupling changes r²SCAN's gap by under 0.02 eV.", "The remaining notes are on the crystal's structure and ground state.", "Another structure of this formula, a measured one (COD 4001112) in space group P4/ncc, lies 5 meV per atom below the crystal."]}, "run_times": {"this_property": ["G₀W₀@r²SCAN quasiparticle energies with their ground state, 2 runs (18 atoms, 643 bands, 100 eV screening cutoff): 12 s (4 k-points) and 15 s (2×2×2 k-mesh) on 4 vCPUs (AMD EPYC).", "G₀W₀@r²SCAN quasiparticle energies with their ground state (18 atoms, 32 k-points, 643 bands, 100 eV screening cutoff): 19 s on 16 vCPUs (AMD EPYC).", "G₀W₀@r²SCAN quasiparticle energies with their ground state, 2 runs (18 atoms, 4 k-points): 1.8 min (687 bands, 105 eV screening cutoff) and 12 min (1,291 bands, 165 eV screening cutoff) on 4 vCPUs (AMD EPYC).", "G₀W₀@r²SCAN quasiparticle energies with their ground state (18 atoms, 4 k-points, 2,492 bands, 260 eV screening cutoff): 9.5 min on 16 vCPUs (AMD EPYC).", "r²SCAN single point with band energies (18 atoms, 75 k-points, bands at 4 k-points): 9 s on 4 vCPUs (AMD EPYC).", "r²SCAN+SOC single point with band energies (18 atoms, 75 k-points, with a search for the band edges over many further k-points): 24 s on 16 vCPUs (AMD EPYC).", "Together these used 3.7 vCPU-hours."]}}